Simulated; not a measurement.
{"formula": "Na3MnIn3S8", "space_group": "R-3m", "property": "electric field gradients and quadrupole couplings", "method": {"name": "r²SCAN", "program": "dft", "known_error": "In our tests on 74 crystals, none a known magnet or with a U, 83 quadrupole couplings lay typically 10% from the measured ones, but small ones can be far off, and in four salts with nearly degenerate d orbitals Fe's Mössbauer splittings were mostly 1.6 to 3 times too large."}, "notes": ["The gradients are for atoms at rest. Vzz is the tensor's principal value of largest size. A coupling is the size of eQVzz/h, for the isotope's tabulated quadrupole moment Q (Stone, IAEA, INDC(NDS)-0833, 2021). A site's number counts its element's sites in the structure's order.", "Spin–orbit coupling is left out, which can move the gradients at and beside In. In our tests it moved some heavy elements' by next to nothing, and Bi's in Bi₂Se₃ by over half.", "The gradients are those of the magnetic state, whose order, uneven filling of the orbitals or slight distortion can give a site a gradient or an asymmetry that the structure's symmetry forbids. Where it makes a site's atoms differ, the largest is given. An NQR line leaves out the hyperfine field of that order, which would split it.", "The remaining notes are on the crystal's structure and ground state.", "r²SCAN can choose the wrong magnetic order, or give one to a crystal that really has none."], "caution": "The crystal's structure or ground state is in some doubt; see the notes after the results.", "values": {"sites": {"Na": {"Vzz_1e21_V_per_m2": -0.45, "asymmetry": 0.25, "isotope": "23Na", "quadrupole_coupling_size_MHz": 1.14, "highest_NQR_line_MHz": 0.577}, "Mn": {"Vzz_1e21_V_per_m2": 0.39, "asymmetry": 0.05, "isotope": "55Mn", "quadrupole_coupling_size_MHz": 3.14, "highest_NQR_line_MHz": 0.942}, "In": {"Vzz_1e21_V_per_m2": 2.83, "asymmetry": 0.03, "Vzz_axis": "at 89° to its shortest bond (to S)", "isotope": "115In", "quadrupole_coupling_size_MHz": 52.8, "highest_NQR_line_MHz": 8.8}, "S1": {"Vzz_1e21_V_per_m2": -1.14, "asymmetry": 0.05, "isotope": "33S", "quadrupole_coupling_size_MHz": 1.91, "highest_NQR_line_MHz": 0.958}, "S2": {"Vzz_1e21_V_per_m2": 6.52, "asymmetry": 0.33, "isotope": "33S", "quadrupole_coupling_size_MHz": 10.9, "highest_NQR_line_MHz": 5.56}}}, "structure": {"cell": {"a": 7.477, "c": 20.123}, "sites": [["Na", "9d", 0.5, 0, 0.5], ["Mn", "3a", 0, 0, 0], ["In", "9e", 0.5, 0, 0], ["S", "6c", 0, 0, 0.2603], ["S", "18h", 0.1533, 0.8467, 0.0684]], "relaxed_in": "r²SCAN", "starting_structure": "a calculated one from the Alexandria database"}, "ground_state": {"method": "r²SCAN", "program": "dft", "energy_above_hull_meV_per_atom": 35, "magnetic_order": "antiferromagnetic"}, "notes_on_the_results": {"notes": ["Among the atoms of In, Vzz lies along 3 different directions.", "By Löwdin's projections, In's p orbital along the axis of Vzz holds 0.50 electrons, and the two across it 0.53 each on average. These counts move charge from anions to cations, so they compare only between sites with like neighbours, and to about 0.03 electron. In our tests an imbalance of under 0.2 electron followed the gradient poorly.", "The remaining notes are on the crystal's structure and ground state.", "Without a U, the gap in r²SCAN of a compound with moments on an open d shell can be several times too narrow."]}, "run_times": {"this_property": ["r²SCAN single point with electric field gradients (30 atoms, 64 k-points, spin-polarised): 48 s on 16 vCPUs (Intel Xeon).", "r²SCAN single point (30 atoms, 64 k-points, spin-polarised): 60 s on 16 vCPUs (Intel Xeon).", "Together these used 29 vCPU-minutes."]}}